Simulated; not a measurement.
{"formula": "NaBiIn4S8", "space_group": "R3m", "property": "band gap", "method": {"name": "HSE06, without phonons or spin–orbit coupling, but for the values that name the coupling", "program": "dft", "known_error": "In our tests on 27 semiconductors to which it gave under 1 eV, HSE06 missed the measured gap by 0.2 eV on average."}, "notes": ["HSE06's band edges were sought on its k-mesh, at points where the ground state's bands lie at or near their edges, and where its own levels pointed to a narrower gap. So a place that symmetry doesn't fix is usually taken from those bands, and is only rough.", "The change that spin–orbit coupling makes to the gap is from HSE06 made self-consistent with it.", "Coordinates of k are in the reciprocal axes of the conventional cell."], "structure": {"cell": {"a": 7.79, "c": 19.385}, "sites": [["Na", "3a", 0, 0, 0], ["Bi", "3a", 0, 0, 0.3645], ["In", "3a", 0, 0, 0.7493], ["In", "9b", 0.1593, 0.8407, 0.2062], ["S", "3a", 0, 0, 0.1328], ["S", "3a", 0, 0, 0.6151], ["S", "9b", 0.1608, 0.8392, 0.4642], ["S", "9b", 0.1761, 0.8239, 0.947]], "relaxed_in": "r²SCAN+rVV10", "starting_structure": "a calculated one from the Alexandria database"}, "values": {"band_gap_eV": 0.67, "gap_type": "indirect", "valence_top_at": "near k = (0.23, 0.2, 1.48)", "conduction_bottom_at": "Γ", "least_direct_gap_eV": 1.5, "least_direct_gap_at": "Γ", "band_gap_with_spin_orbit_eV": 0.64, "least_direct_gap_with_spin_orbit_eV": 1.5}, "ground_state": {"method": "r²SCAN+rVV10", "program": "dft", "energy_above_hull_meV_per_atom": 51, "band_gap_eV": 0.29, "band_gap_with_spin_orbit_eV": 0.26, "magnetic_order": "none"}, "run_times": {"this_property": ["HSE06 single point with band energies, 2 runs (14 atoms, bands at 1 k-point): 10 s (16 k-points) and 38 s (4×4×4 k-mesh) on 16 vCPUs (AMD EPYC).", "HSE06+SOC single point with band energies (14 atoms, 16 k-points, bands at 1 k-point): 1.8 min on 16 vCPUs (AMD EPYC).", "Together these used 42 vCPU-minutes."]}}